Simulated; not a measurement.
{"formula": "AgNb3O8", "space_group": "Ibam", "property": "elastic stiffness", "method": {"name": "r²SCAN, from the stresses under strains of about 1% with the atoms relaxed, at 0 K", "program": "dft", "known_error": "In our tests of r²SCAN on semiconductors and insulators without moments, the bulk modulus was typically 6% from the measured one (167 crystals), and the shear modulus 4%, mostly too high (57)."}, "notes": ["The constants are the independent ones, in Voigt's notation, with x along a and y in the plane of a and b.", "The first three moduli are a polycrystal's, as Hill's means of Reuss's and Voigt's bounds, and they give the sound speeds and the Debye temperature. The hydrostatic bulk modulus is a single crystal's, in the limit of zero pressure. The minimum conductivity is Cahill's estimate of what vibrations alone would carry in the same solid fully disordered, at high temperature, and isn't the crystal's.", "An elastically stable crystal can still have unstable vibrations.", "The remaining notes are on the crystal's structure and ground state.", "The measured crystal that matches it was made under high pressure, and may be only metastable at normal pressure.", "A real form can lie above another if it is made at high pressure or temperature. DFT can also misrank two forms, as r²SCAN puts rutile above anatase, and hcp Co above bcc.", "r²SCAN puts Cu's and Ag's filled d levels too high, so such a compound's gap is typically 0.8 to 1.5 eV too narrow, and can close."], "caution": "Some of these results are doubtful; see the notes after them.", "structure": {"cell": {"a": 7.396, "b": 10.359, "c": 7.048}, "sites": [["Ag", "4a", 0, 0, 0.25], ["Nb", "4b", 0.5, 0, 0.25], ["Nb", "8j", 0.2453, 0.2338, 0], ["O", "8j", 0.0124, 0.1684, 0], ["O", "8j", 0.1097, 0.5744, 0], ["O", "16k", 0.1924, 0.3581, 0.1994]], "relaxed_in": "r²SCAN", "starting_structure": "a measured one from the Crystallography Open Database"}, "values": {"bulk_modulus_GPa": 195, "shear_modulus_GPa": 52.7, "young_modulus_GPa": 145, "poisson_ratio": 0.38, "elastically_stable": true, "elastic_constants_GPa": {"C11": 252, "C12": 152, "C13": 111, "C22": 337, "C23": 202, "C33": 295, "C44": 13.7, "C55": 55.2, "C66": 127}, "density_g_per_cm3": 6.33, "hydrostatic_bulk_modulus_GPa": 189, "bulk_modulus_bounds_GPa": [189, 202], "shear_modulus_bounds_GPa": [38.5, 66.9], "universal_anisotropy_index": 3.7, "bulk_over_shear_modulus": 3.71, "young_moduli_along_x_y_z_GPa": [180, 171, 172], "linear_compressibilities_along_x_y_z_per_TPa": [2.78, 0.52, 1.98], "longitudinal_sound_speed_km_per_s": 6.48, "transverse_sound_speed_km_per_s": 2.89, "mean_sound_speed_km_per_s": 3.26, "debye_temperature_K": 433, "minimum_lattice_thermal_conductivity_W_per_m_K": 1.4}, "ground_state": {"method": "r²SCAN", "program": "dft", "energy_above_hull_meV_per_atom": 9, "magnetic_order": "none"}, "notes_on_the_results": {"notes": ["The crystal is so anisotropic that its polycrystal's shear modulus, and what follows from that, is only a rough guide.", "The remaining notes are on the crystal's structure and ground state.", "The crystal lies 9 meV per atom above another structure of this formula, one built by analogy with a form of AgTa₃O₈, in space group P2_1/c."]}, "run_times": {"this_property": ["r²SCAN relaxation in a fixed cell for the elastic constants, 2 runs (24 atoms, 72 k-points, 6 steps): 31 to 40 s each on 16 vCPUs.", "r²SCAN relaxation in a fixed cell for the elastic constants, 3 runs (24 atoms, 72 k-points): from 19 s (3 steps) to 62 s (6 steps) on 4 vCPUs, summing to 2.2 min.", "r²SCAN relaxation in a fixed cell for the elastic constants, 2 runs (24 atoms, 72 k-points, 6 steps): 4 s each on one H100 GPU.", "Together these used 28 vCPU-minutes and 8 s of an H100."]}}